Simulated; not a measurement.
{"formula": "CaO", "space_group": "Fm-3m", "property": "the optical frequencies, with the atoms that move in each", "method": {"name": "lattice dynamics at Γ, starting from the crystal as relaxed in rev-vdW-DF2", "program": "VASP 6.6.1", "run_in": "rev-vdW-DF2", "as_run": ["VASP calculated the vibrations at Γ from displacements in rev-vdW-DF2, for the relaxed crystal."], "in_general": "The harmonic frequencies at the zone centre of the primitive cell are calculated in the ground state's own method and magnetic order, for a metal or an insulator. They leave out the longitudinal shift, anharmonicity and the rest of the zone, so they can't show that a crystal is stable. Against 15 or more crystals' measurements, r²SCAN's and HSE06's highest frequency was typically 2 or 3% off, more if soft. Our DFT code gives the force constants, or VASP the forces on displaced atoms, from which our own scripts take them. The scripts impose the crystal's symmetry and the acoustic sum rule, and find the modes."}, "notes": ["VASP calculated the vibrations at Γ from displacements in rev-vdW-DF2, for the relaxed crystal."], "structure": {"cell": {"a": 4.792}, "sites": [["Ca", "4a", 0, 0, 0], ["O", "4b", 0.5, 0.5, 0.5]], "relaxed_in": "rev-vdW-DF2", "starting_structure": "a measured one from the Crystallography Open Database"}, "values": {"lowest_optical_vibration_at_Γ_in_cm⁻¹": 277, "highest_vibration_at_Γ_without_the_longitudinal_shift_in_cm⁻¹": 277}, "notes_on_the_results": {"notes": ["Optical vibrations at Γ in cm⁻¹: 277 (×3). Its kinetic energy is 71% O and 29% Ca. In a polar crystal these are the transverse frequencies.", "Each element's frequency in cm⁻¹, if one of its atoms moved in every primitive cell, all in step, with the other atoms held, as a root mean square over sites and directions: Ca 148 and O 234. That leaves out the forces between an atom and its own copies, the nearest 3.4 Å away, so an atom that moved alone could be far faster. The root mean square of all the frequencies at Γ, with the three acoustic ones as zero, is 196 cm⁻¹."]}, "run_times": {"this_calculation": ["VASP, rev-vdW-DF2 forces in one displaced cell for Γ phonons, 2 runs (2 atoms, 7×7×7 k-mesh): 17 to 18 s each on 16 vCPUs (AMD EPYC)."]}}